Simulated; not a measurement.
{"formula": "RhIr2B2", "space_group": "P2_1/m", "property": "Mössbauer parameters", "of": {"nucleus": "193Ir"}, "method": {"name": "r²SCAN", "program": "dft", "known_error": "These runs use's own PAW data, which differ from the ground state's."}, "notes": ["Spin–orbit coupling is left out, which can move the gradients at and beside Ir. In our tests it moved some heavy elements' by next to nothing, and Bi's in Bi₂Se₃ by over half."], "values": {"sites": {"Ir1": {"isomer_shift_mm_per_s": -0.23, "quadrupole_splitting_mm_per_s": -2.48, "Vzz_1e21_V_per_m2": -15.7, "asymmetry": 0.39, "Vzz_axis": "towards a neighbouring B"}, "Ir2": {"isomer_shift_mm_per_s": -0.83, "quadrupole_splitting_mm_per_s": -2.23, "Vzz_1e21_V_per_m2": -14.4, "asymmetry": 0.02, "Vzz_axis": "along a"}}, "mean_isomer_shift_mm_per_s": -0.53}, "structure": {"cell": {"a": 4.114, "b": 3.535, "c": 7.96, "beta": 99.6}, "sites": [["Rh", "2e", 0.2303, 0.25, 0.4629], ["Ir", "2e", 0.5386, 0.25, 0.7954], ["Ir", "2e", 0.9389, 0.25, 0.1423], ["B", "2e", 0.4003, 0.25, 0.0473], ["B", "2e", 0.9971, 0.25, 0.6795]], "relaxed_in": "r²SCAN", "starting_structure": "a calculated one from the Alexandria database"}, "ground_state": {"method": "r²SCAN", "program": "dft", "energy_above_hull_meV_per_atom": 91, "magnetic_order": "none"}, "notes_on_the_results": {"notes": ["The parameters are for atoms at rest. Velocities are for the γ ray of 73 keV. The splitting has the sign of eQVzz, for the ground level's tabulated quadrupole moment Q of +751 mb (Stone, IAEA, INDC(NDS)-0833, 2021). A site's number counts its element's sites in the structure's order.", "By Löwdin's projections in the DFT code, Ir1's d orbitals hold 7.82 electrons, and dxy + dx²−y² − (dxz + dyz)/2 − dz² is +0.02, with z along the axis of Vzz; Ir2's d orbitals hold 7.84 electrons, and dxy + dx²−y² − (dxz + dyz)/2 − dz² is +0.11, with z along the axis of Vzz. These counts move charge from anions to cations, so they compare only between sites with like neighbours, and to about 0.03 electron. A positive imbalance makes Vzz more positive, but uneven p orbitals, which aren't counted, often outweigh it.", "The isomer shift is against Ir metal, from the density at the nucleus by a straight line that is fitted to the measured shifts of 7 sites. So few sites make the known error itself unsure, and five of them are complex ions, which we calculated in salts of our own choice."]}, "run_times": {"this_property": ["r²SCAN single point with electric field gradients (10 atoms, 3,600 k-points): 62 s on 16 vCPUs (Intel Xeon).", "r²SCAN single point with electric field gradients on a coarser k-mesh as a check (10 atoms, 1,638 k-points): 28 s on 4 vCPUs (AMD EPYC).", "r²SCAN single point (10 atoms, 792 k-points): 19 s on 16 vCPUs (Intel Xeon).", "Together these used 23 vCPU-minutes."]}}